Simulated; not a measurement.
{"formula": "MgNiCl4", "space_group": "Imma", "property": "magnetic ground state among collinear orders", "method": {"name": "r²SCAN+U (U = 2.4 eV on Ni)", "program": "dft", "known_error": "On oxides and halides with a U in our tests, it told rightly whether a magnet has a net moment or is an antiferromagnet in 158 of 184, missed measured ordered moments by 0.3 μB on average, and gave an order to 10 of 11 that really have none. Its competing phases and elements may have used any of our builds. Put on one zero, their energies agreed within 0.13 meV per atom in nine of ten, but about one magnetic run in fifty ended in another state."}, "notes": ["The moments are spins alone, and a site's is that within a sphere whose radius is about 0.4 of its atom's shortest bond.", "A label such as Cl1 counts that element's sites, in the structure's order.", "In our tests on five chlorides and bromides, the gap in r²SCAN with a U was up to 1.5 eV too narrow."], "caution": "Some of these results are doubtful; see the notes after them.", "structure": {"cell": {"a": 7.053, "b": 7.267, "c": 10.096}, "sites": [["Mg", "4a", 0, 0, 0], ["Ni", "4c", 0.25, 0.25, 0.25], ["Cl", "8h", 0, 0.0208, 0.247], ["Cl", "8i", 0.2428, 0.25, 0.0095]], "relaxed_in": "r²SCAN+U (U = 2.4 eV on Ni)", "starting_structure": "a calculated one from the Alexandria database"}, "values": {"magnetic_order": "antiferromagnetic", "kind_of_order_is_decided_in_this_method": true, "net_moment_μB_per_formula_unit": 0.0, "site_moments_μB": {"Ni": [1.68, -1.68], "Cl1": [0.09, -0.09], "Cl2": [0.04, -0.04]}, "list_of_orders": [{"order": "the ground state's order (spins opposed in none of the Ni–Ni pairs at 3.53 Å, all at 6.22 Å and none at 7.27 Å)", "energy_meV_per_magnetic_atom": -2.2}, {"order": "spins opposed in none of the Ni–Ni pairs at 3.53 Å, half at 6.22 Å and all at 7.27 Å", "energy_meV_per_magnetic_atom": -1.3}, {"order": "parallel spins", "energy_meV_per_magnetic_atom": 0}, {"order": "spins opposed in half of the Ni–Ni pairs at 3.53 Å, half at 6.22 Å and all at 7.27 Å", "energy_meV_per_magnetic_atom": 0.8}, {"order": "spins opposed in all of the Ni–Ni pairs at 3.53 Å, none at 6.22 Å and none at 7.27 Å", "energy_meV_per_magnetic_atom": 4.2}]}, "ground_state": {"method": "r²SCAN+U", "program": "dft", "energy_above_hull_meV_per_atom": 8}, "notes_on_the_results": {"notes": ["By their coarse meshes of k-points, the list's energies can be several meV off.", "Spins are parallel out to 3.53 Å, and opposed in all of the Ni–Ni pairs at 6.22 Å and in none at 7.05 Å. The spins form alternating (001) layers, 5.0 Å apart.", "This is the lowest state found from nine collinear starts. The list's distances and energies, per Ni, are from rougher runs with fewer k-points, on the structure relaxed from parallel spins. With the full k-points, and relaxed only where that promised a gain, this state lies 2.2 meV per Ni below parallel spins. Relaxing this order promised next to no gain, so its structure is the one to which the parallel start relaxed. The list leaves out further states, from +1.0 up."]}}